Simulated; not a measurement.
{"formula": "BiFeO3", "space_group": "R-3c", "property": "altermagnetism and spin splitting", "method": {"name": "r²SCAN+U (U = 2.5 eV on Fe)", "program": "dft", "known_error": "Its classing of a given order agreed with a second analysis for all 137 antiferromagnets in our tests, and r²SCAN overstated the largest splitting by 40% in the one metal that we set against photoemission (Yang et al., arXiv:2405.12575)."}, "notes": ["In the calculated order, spins are opposed in all of the Fe–Fe pairs at 3.91 Å and in none at 5.48 Å. The real crystal's pattern can be another.", "The remaining notes are on the crystal's structure and ground state.", "In our tests on oxides, the gap in r²SCAN with a U missed measured ones by 0.5 eV on average, and was about as often too wide as too narrow.", "With spin–orbit coupling a gap in r²SCAN+U is usually too narrow, so it needn't be nearer the real one than the gap without.", "r²SCAN+U can choose the wrong magnetic order, or give one to a crystal that really has none."], "structure": {"cell": {"a": 5.582, "c": 13.308}, "sites": [["Bi", "6a", 0, 0, 0.25], ["Fe", "6b", 0, 0, 0], ["O", "18e", 0.4163, 0, 0.25]], "relaxed_in": "r²SCAN+U (U = 2.5 eV on Fe)", "starting_structure": "a calculated one from the Open Quantum Materials Database"}, "values": {"is_altermagnet": true, "largest_spin_moment_within_a_sphere_μB": 3.94, "wave_type": "g", "mean_splitting_in_the_top_1_eV_of_filled_states_eV": 0.069, "mean_splitting_in_the_bottom_1_eV_of_empty_states_eV": 0.016, "largest_splitting_in_those_filled_states_eV": 0.31, "is_clearly_below_other_sorts_of_order": true, "best_other_order_less_best_altermagnet_meV_per_magnetic_atom": 63}, "measured": ["Measured on BiFeO3 (R3c): ordered moment 3.75 μB (for Fe).", "Measured on BiFeO3 (perovskite, R3c): ordered moment 3.7 μB (for Fe, neutron diffraction).", "Measured on BiFeO3 (rhombohedrally distorted perovskite, R3c): ordered moment 4.11 μB (single crystal, for Fe)."], "ground_state": {"method": "r²SCAN+U", "program": "dft", "energy_above_hull_meV_per_atom": 65, "magnetic_order": "antiferromagnetic"}, "notes_on_the_results": {"notes": ["It is an altermagnet, of g-wave type. No translation or inversion takes one spin's atoms to the other's, but a twofold rotation does. So the two spins' bands are split, with a sign that changes across four surfaces through Γ. Of the orders that were searched, the best that isn't an altermagnet lies 63 meV per Fe higher. That compares the best order of each sort on the structure and k-points of the search's rougher runs, and so leaves out what each gains by relaxing. An order that alternates from cell to cell is no altermagnet. For each of the 3 distinct ways to double the cell, the one that is most like this order was also run, with no atom moved from this order's own relaxed structure. The lowest of those, which alternates across the (012) planes, lies 66 meV per Fe higher. The energy that is given for the best other order counts the lowest of the doubled cells too.", "The splittings leave out spin–orbit coupling, and are between each band and the same band of the other spin at its k-point. A mean splitting is over a mesh of 1,009 k-points that is skewed to keep off the planes where symmetry allows no splitting. The largest splitting found in the top 1 eV of the filled states is 0.31 eV, between −1.31 and −1.00 eV from the valence top, at a point near k = (0.22, 0.25, 0.77). Bands are paired in order of energy, which understates a splitting where they cross. Here k is in the reciprocal axes of the conventional cell.", "The remaining notes are on the crystal's structure and ground state.", "Another structure of this formula, a measured one (COD 2102909) in space group R3c, lies 62 meV per atom below the crystal."]}, "run_times": {"this_property": ["r²SCAN+U single point with band energies (10 atoms, 7×7×7 k-mesh, bands at 504 k-points, spin-polarised): 21 s on 16 vCPUs (AMD EPYC).", "r²SCAN+U single point, 2 runs (spin-polarised): 11 s (10 atoms, 6×6×6 k-mesh) and 24 s (20 atoms, 108 k-points) on 4 vCPUs (Intel Xeon).", "r²SCAN+U single point, 2 runs (20 atoms, 108 k-points, spin-polarised): 10 to 16 s each on 16 vCPUs (AMD EPYC).", "Together these used 15 vCPU-minutes."]}}